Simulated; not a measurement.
{"formula": "La2FeAlO6", "space_group": "R-3", "property": "lattice thermal conductivity", "of": {"temperature_K": 600}, "method": {"name": "the phonons' Boltzmann equation with three-phonon, four-phonon and isotope scattering but none by spins, and wave-like tunnelling between branches, on forces from r²SCAN+U", "program": "The DFT code, phono3py 4.13 and FourPhonon 1.3, with our own scripts for the force constants", "known_error": "In our test of r²SCAN near 300 K on 7 crystals with such strongly damped phonons, it was typically a factor of 1.4 from the measured value, and mostly too low. None of those was a metal or a magnet, or held hydrogen."}, "notes": ["The crystal is taken as perfectly ordered, and any mixing of its elements on one kind of site, as in a solid solution, would usually lower the conductivity, and greatly if their masses differ widely.", "The conductivity is a mean over directions, for the perfect lattice as it is at 0 K, whether or not that survives to this temperature.", "The force constants were fitted to the forces in 70 randomly displaced supercells, with Born charges found by perturbation theory with PBEsol+U, on the crystal as relaxed in that, with a U of 3.5 eV on Fe.", "The strongest bonds set the cubic forces' share, which says little of a loosely held atom.", "The carriers' medians are weighted by the heat that each mode carries, and that of the free path needn't be the product of the other two. These medians follow whichever modes still carry the heat, so more scattering can raise them.", "Branches are counted from the lowest at each wavevector.", "The phonons' mesh has 1,215 wavevectors, and a listed mode's share of the heat is that of all its equivalent wavevectors together. The modes nearest Γ also stand for the longer waves that the mesh misses, so their shares, and those of the lowest frequencies, depend on the mesh. The four-phonon rates are sampled at random, so the lifetime and share of a mode that is scattered mostly that way can be far off.", "Tunnelling between branches is in the conductivity, and is left out of the shares of the heat and of the medians.", "The heat capacity and the diffusivity too are the vibrations' alone.", "Wavevectors q are in the reciprocal axes of the conventional cell.", "The remaining notes are on the crystal's structure and ground state.", "In our tests on oxides, the gap in r²SCAN with a U missed measured ones by 0.5 eV on average, and was about as often too wide as too narrow.", "r²SCAN+U can choose the wrong magnetic order, or give one to a crystal that really has none."], "caution": "Some of these results are doubtful; see the notes after them.", "structure": {"cell": {"a": 5.491, "c": 13.294}, "sites": [["La", "6c", 0, 0, 0.2504], ["Fe", "3a", 0, 0, 0], ["Al", "3b", 0, 0, 0.5], ["O", "18f", 0.01, 0.4496, 0.2481]], "relaxed_in": "r²SCAN+U (U = 2.5 eV on Fe)", "starting_structure": "a calculated one, made by putting other elements into a structure from the Materials Project or the Crystallography Open Database and relaxing it with the learned potential PET-OMat"}, "values": {"conductivity_W_per_m_K": 2.2, "conductivity_by_axis_W_per_m_K": {"a": 2.1, "b": 2.1, "c": 2.3}, "isotopically_pure_conductivity_W_per_m_K": 2.2, "conductivity_in_100_nm_grains_W_per_m_K": 2.1, "conductivity_by_axis_within_one_100_nm_grain_W_per_m_K": {"a": 2.0, "b": 2.0, "c": 2.2}, "frequency_below_which_heat_is_carried_in_100_nm_grains_cm-1": {"50%": 133, "90%": 482}, "percent_of_heat_by_the_lowest_three_branches_in_100_nm_grains": 41, "lattice_thermal_diffusivity_mm2_per_s": 0.65, "isochoric_heat_capacity_MJ_per_m3_K": 3.35, "heat_carriers": {"median_free_path_nm": 1.0, "median_speed_km_per_s": 2.5, "median_lifetime_ps": 0.56, "percent_of_heat_capacity_that_carries_half_the_heat": 5.8}, "frequency_below_which_heat_is_carried_cm-1": {"50%": 114, "90%": 467}, "percent_of_heat_by_frequency_cm-1": {"0 to 100": 46, "100 to 200": 14, "200 to 300": 12, "300 to 400": 10, "400 to 500": 10, "500 to 600": 7, "over 600": 1}, "percent_of_heat_by_branch": {"1": 15, "2": 23, "3": 6, "4": 4, "5": 2, "6": 3, "7 to 30": 46}, "modes_that_carry_the_most_heat": [{"branch": 2, "at": "q = (1/9, 0, 0)", "equivalent_wavevectors": 6, "frequency_cm-1": 30, "speed_km_per_s": 3.9, "lifetime_ps": 9.8, "percent_of_heat": 3.8}, {"branch": 2, "at": "q = (0, 1/9, 1/5)", "equivalent_wavevectors": 6, "frequency_cm-1": 38, "speed_km_per_s": 3.8, "lifetime_ps": 8.7, "percent_of_heat": 2.5}, {"branch": 2, "at": "q = (1/9, 0, 1/5)", "equivalent_wavevectors": 6, "frequency_cm-1": 36, "speed_km_per_s": 3.7, "lifetime_ps": 6.4, "percent_of_heat": 1.8}, {"branch": 1, "at": "q = (1/9, 0, 0)", "equivalent_wavevectors": 6, "frequency_cm-1": 28, "speed_km_per_s": 4.0, "lifetime_ps": 4.2, "percent_of_heat": 1.7}, {"branch": 3, "at": "q = (0, 0, 1/5)", "equivalent_wavevectors": 2, "frequency_cm-1": 36, "speed_km_per_s": 7.1, "lifetime_ps": 6.0, "percent_of_heat": 1.6}, {"branch": 1, "at": "q = (1/9, 0, 1/5)", "equivalent_wavevectors": 6, "frequency_cm-1": 31, "speed_km_per_s": 3.5, "lifetime_ps": 4.6, "percent_of_heat": 1.2}, {"branch": 2, "at": "q = (0, 1/9, 2/5)", "equivalent_wavevectors": 6, "frequency_cm-1": 50, "speed_km_per_s": 3.5, "lifetime_ps": 5.7, "percent_of_heat": 1.1}, {"branch": 2, "at": "q = (1/9, 0, 2/5)", "equivalent_wavevectors": 6, "frequency_cm-1": 51, "speed_km_per_s": 3.5, "lifetime_ps": 5.2, "percent_of_heat": 1.0}], "heat_capacity_weighted_anharmonic_linewidth_percent_of_frequency": 6.9, "cubic_forces_at_classical_thermal_displacements_percent_of_harmonic": 18, "four_phonon_percent_of_heat_carrying_phonons_scattering": 24, "tunnelling_percent_of_conductivity": 34}, "ground_state": {"method": "r²SCAN+U", "program": "dft", "energy_above_hull_meV_per_atom": 21, "magnetic_order": "antiferromagnetic"}, "notes_on_the_results": {"notes": ["The forces are those of the antiferromagnetic state that was calculated, at 0 K. Its spins then have less symmetry than the crystal, so the fit averages the force constants over their domains, and misses the harmonic forces by 0.7%. Heat that the spins carry is left out, and so is their scattering of phonons. That scattering would lower the lattice's part, above all where the spins are disordered. In our test at 300 K, MnF₂, MnO and MnTe, and NiO and Fe₂O₃ with a U, came out at 0.7 to 1.4 times their measured conductivities, but Cr₂O₃ at 3.4 times.", "The conductivity would be 25% higher without four-phonon scattering, and 1% lower in the relaxation-time approximation.", "Our own correction for the longest sound waves, which phono3py's mesh samples poorly, gives 5% of the conductivity.", "The grains' walls are taken to scatter every phonon. The conductivity in grains includes 0.74 W/(m K) of tunnelling, which was calculated again with the walls' scattering added to the modes' widths. The values by axis within one grain include tunnelling.", "Tunnelling isn't calculated again for the mean values without four-phonon scattering and with one isotope of each element, but is held at 0.74 W/(m K).", "By the fitted force constants, the lowest optical mode at Γ is 41 cm⁻¹, with 87% of its kinetic energy on O and 13% on La; and the lowest mode of the waves that double the cell, at q = (0, 1/2, 1), is 67 cm⁻¹, with 70% of its kinetic energy on La and 30% on O. A mode can be low because its atoms are heavy, so these shares needn't show which atom is held most loosely.", "At 600 K its phonons are strongly damped. Heat then also shifts their frequencies, which is left out, and can change the value by a third or more.", "A separate calculation of its harmonic spectrum, by frozen waves, found no imaginary mode at its own wavevectors."]}, "run_times": {"this_property": ["Drawing of randomly displaced supercells: 2 s on 4 vCPUs (Intel Xeon).", "r²SCAN+U single point, 74 runs (spin-polarised): from 14 s (60 atoms, 2×2×2 k-mesh) to 71 s (100 atoms, 2×2×2 k-mesh) on 16 vCPUs (AMD EPYC), summing to 36 min.", "PBEsol+U single point (20 atoms, 36 k-points, spin-polarised): 11 s on 4 vCPUs (AMD EPYC).", "PBEsol+U single point (20 atoms, 180 k-points, spin-polarised): 16 s on 16 vCPUs (AMD EPYC).", "PBEsol+U relaxation (20 atoms, 36 k-points, spin-polarised, 5 steps): 11 s on 16 vCPUs (AMD EPYC).", "PBEsol+U single point with band energies, 2 runs (20 atoms, 180 k-points, spin-polarised): 16 s (bands at 33 k-points) and 37 s (bands at 155 k-points) on 16 vCPUs (AMD EPYC).", "PBEsol+U DFPT permittivity and Born charges with their ground state (20 atoms, 64 k-points, further k-points of its own for the field's response, spin-polarised): 42 s on 16 vCPUs (AMD EPYC).", "phono3py and FourPhonon, phonon Boltzmann transport with three-phonon scattering and randomly sampled four-phonon processes, after a fit of force constants to given forces (10 atoms, 1,215 three-phonon q-points): 5.3 min on 16 vCPUs (AMD EPYC).", "Together these used 12 vCPU-hours."]}}